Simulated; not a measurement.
{"formula": "ZrRhIr2", "space_group": "P4/mmm", "property": "Mössbauer parameters", "of": {"nucleus": "193Ir"}, "method": {"name": "r²SCAN", "program": "dft", "known_error": "These runs use's own PAW data, which differ from the ground state's."}, "notes": ["Spin–orbit coupling is left out, which can move the gradients at and beside Ir. In our tests it moved some heavy elements' by next to nothing, and Bi's in Bi₂Se₃ by over half."], "values": {"sites": {"Ir": {"isomer_shift_mm_per_s": 0.83, "quadrupole_splitting_mm_per_s": -1.08, "Vzz_1e21_V_per_m2": -6.77, "asymmetry": 0.47, "Vzz_axis": "at right angles to c"}}}, "structure": {"cell": {"a": 3.937, "c": 3.965}, "sites": [["Zr", "1a", 0, 0, 0], ["Rh", "1c", 0.5, 0.5, 0], ["Ir", "2e", 0, 0.5, 0.5]], "relaxed_in": "r²SCAN", "starting_structure": "a calculated one from the Alexandria database"}, "ground_state": {"method": "r²SCAN", "program": "dft", "energy_above_hull_meV_per_atom": 0, "magnetic_order": "none"}, "notes_on_the_results": {"notes": ["The parameters are for atoms at rest. Velocities are for the γ ray of 73 keV. The splitting has the sign of eQVzz, for the ground level's tabulated quadrupole moment Q of +751 mb (Stone, IAEA, INDC(NDS)-0833, 2021).", "By Löwdin's projections in the DFT code, Ir's d orbitals hold 7.94 electrons, and dxy + dx²−y² − (dxz + dyz)/2 − dz² is +0.08, with z along the axis of Vzz. These counts move charge from anions to cations, so they compare only between sites with like neighbours, and to about 0.03 electron. A positive imbalance makes Vzz more positive, but uneven p orbitals, which aren't counted, often outweigh it.", "The isomer shift is against Ir metal, from the density at the nucleus by a straight line that is fitted to the measured shifts of 7 sites. So few sites make the known error itself unsure, and five of them are complex ions, which we calculated in salts of our own choice."]}, "run_times": {"this_property": ["r²SCAN single point with electric field gradients (4 atoms, 15,680 k-points): 44 s on 4 vCPUs (Intel Xeon).", "r²SCAN single point with electric field gradients on a coarser k-mesh as a check (4 atoms, 6,300 k-points): 29 s on 4 vCPUs (Intel Xeon).", "r²SCAN single point (4 atoms, 3,528 k-points): 19 s on 4 vCPUs (AMD EPYC).", "Together these used 6.1 vCPU-minutes."]}}